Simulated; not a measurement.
{"formula": "Na2MnBr2Cl2", "space_group": "Cmmm", "property": "band gap", "method": {"name": "HSE06, without phonons or spin–orbit coupling", "program": "dft"}, "notes": ["Whether the gap is direct is judged in the zone of the magnetic cell, which is twice as large as the crystal's primitive cell and folds its bands.", "Excitations within a partly filled d shell can absorb light far below this gap.", "The remaining notes are on the crystal's structure and ground state.", "r²SCAN+U+rVV10 can choose the wrong magnetic order, or give one to a crystal that really has none."], "values": {"band_gap_eV": 4.58, "gap_type": "direct", "least_direct_gap_eV": 4.58, "sizes_of_the_largest_moments_within_atomic_spheres_μB": {"Mn": 4.51}}, "structure": {"cell": {"a": 7.773, "b": 11.631, "c": 3.884}, "sites": [["Na", "4e", 0.25, 0.25, 0], ["Mn", "2c", 0.5, 0, 0.5], ["Br", "4g", 0.2567, 0, 0], ["Cl", "4j", 0, 0.2797, 0.5]], "relaxed_in": "r²SCAN+U+rVV10 (U = 1.7 eV on Mn)", "starting_structure": "a calculated one, made by putting other elements into a structure from the Materials Project or the Crystallography Open Database and relaxing it with the learned potential PET-OMat"}, "ground_state": {"method": "r²SCAN+U+rVV10", "program": "dft", "energy_above_hull_meV_per_atom": 1, "band_gap_eV": 3.9, "magnetic_order": "antiferromagnetic"}, "notes_on_the_results": {"on_the_method": {"known_error": "We have no test on such salts of divalent manganese, and in our tests on ten ionic halides without moments, to which it gave 4 to 6 eV, HSE06 was 1.1 to 2.6 eV narrower than the measured band gap."}}, "run_times": {"this_property": ["HSE06 single point with band energies (14 atoms, 18 k-points, bands at 8 k-points, spin-polarised): 52 s on 16 vCPUs (Intel Xeon)."]}}